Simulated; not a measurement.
{"formula": "C3H4N2OS", "space_group": "P2_1/c", "property": "refractive index and optical absorption", "method": {"name": "r²SCAN+rVV10 by independent particles, moved to HSE06's gap, without excitons, local fields, phonons or spin–orbit coupling", "program": "dft", "known_error": "In our tests on three crystals of molecules or rare-gas atoms the refractive index was 6 to 9% too high, partly because their relaxed cells are denser than the measured ones."}, "notes": ["Local fields, which are strong in a molecule or a molecular ion, would lower the index most along its bonds, and can halve the birefringence, though they hardly changed a carbonate's.", "The onsets rest on HSE06's gap, which is too narrow in such crystals, and leave out excitons, which lower a real edge and so take back much of that error, or reverse it. In our two tests, that gap lay 0.3 and 0.4 eV above the measured edge of absorption.", "Coordinates of k are in the reciprocal axes of the conventional cell.", "The remaining notes are on the crystal's structure and ground state.", "In a crystal of molecules, the gap in r²SCAN+rVV10 was typically 35 to 45% narrower than by G₀W₀ in our tests."], "caution": "The crystal's structure or ground state is in some doubt; see the notes after the results.", "values": {"refractive_index_at_long_wavelengths": 1.82, "electronic_permittivity": 3.33, "refractive_index_at_589_nm": 1.87, "refractive_index_at_589_nm_by_polarisation": {"at 21° from a": 1.62, "along b": 1.87, "at 34° from c": 2.08}, "birefringence_at_long_wavelengths": 0.414, "birefringence_at_589_nm": 0.455, "abbe_number": 27, "onset_of_direct_absorption_at_1_per_μm_eV": 4.95, "onset_above_band_gap_eV": 0.1, "onset_of_direct_absorption_at_10_per_μm_eV": 4.99, "direct_absorption_at_589_nm_per_μm": 0, "efficiency_of_an_ideal_solar_cell_0.5_μm_thick_by_direct_absorption_percent": 0.0}, "structure": {"cell": {"a": 3.846, "b": 8.927, "c": 13.296, "beta": 103.2}, "sites": [["C", "4e", 0.0546, 0.1514, 0.2146], ["C", "4e", 0.1394, 0.7875, 0.4531], ["C", "4e", 0.2003, 0.1923, 0.7059], ["H", "4e", 0.0953, 0.6497, 0.2251], ["H", "4e", 0.2216, 0.5662, 0.0727], ["H", "4e", 0.2692, 0.0685, 0.2331], ["H", "4e", 0.4193, 0.7455, 0.1017], ["O", "4e", 0.4162, 0.136, 0.7795], ["N", "4e", 0.0763, 0.1235, 0.6139], ["N", "4e", 0.2823, 0.671, 0.0486], ["S", "4e", 0.2312, 0.6103, 0.4088]], "relaxed_in": "r²SCAN+rVV10", "starting_structure": "a measured one from the Crystallography Open Database"}, "ground_state": {"method": "r²SCAN+rVV10", "program": "dft", "energy_above_hull_meV_per_atom": 129, "magnetic_order": "none"}, "notes_on_the_results": {"notes": ["Every transition is moved up by 0.92 eV, which makes the least direct gap 4.95 eV, as in HSE06. The band gap in HSE06 is 4.85 eV, and without phonons nothing is absorbed between the two.", "The transition across r²SCAN+rVV10's least direct gap, at the zone-boundary point k = (0.5, 0, 0), is weak: its Kane energy 2|p|²/m is 0.63 eV, as a mean over polarisations. That is summed over the 2 transitions within about 0.03 eV of the lowest. The first transition at that point whose mean Kane energy is 1 eV or more lies 0.68 eV higher. But absorption is strong just above that gap, so the transition across the least direct gap doesn't describe the edge.", "The polarisations' onsets lie close together: their spread, from where one reaches 1 per μm to where all do, is 0.05 eV.", "Up to 12 eV, the mean ε₂, smoothed by 0.1 eV, has peaks of 7.2 at 6.0 eV, 2.1 at 7.2 eV, 1.6 at 7.8 eV and 3.4 at 9.9 eV.", "The remaining notes are on the crystal's structure and ground state.", "Another structure of this formula, a measured one (COD 1551803) in space group P-1, made of separate C₃H₄ON₂S molecules whose atoms are bonded differently, lies 8 meV per atom below the crystal."]}, "run_times": {"this_property": ["HSE06 single point with band energies (44 atoms, 20 k-points, bands at 6 k-points): 42 s on 16 vCPUs (Intel Xeon).", "r²SCAN+rVV10 single point with independent-particle optics (44 atoms, 48 k-points, 184 bands, k·p interpolation between the k-points): 36 s on 16 vCPUs (Intel Xeon).", "r²SCAN+rVV10 single point with independent-particle optics (44 atoms, 48 k-points, 1 k-point for the optics, 67 empty bands): 31 s on 16 vCPUs (Intel Xeon).", "Together these used 29 vCPU-minutes."]}}